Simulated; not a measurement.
{"formula": "CsTlNpF6", "space_group": "P312", "property": "electric field gradients and quadrupole couplings", "method": {"name": "r²SCAN+U (U = 1 eV on Np)", "program": "dft", "known_error": "In our tests on 74 crystals, none a known magnet or with a U, 83 quadrupole couplings lay typically 10% from the measured ones, but small ones can be far off, and in four salts with nearly degenerate d orbitals Fe's Mössbauer splittings were mostly 1.6 to 3 times too large."}, "notes": ["The gradients are for atoms at rest. Vzz is the tensor's principal value of largest size. A coupling is the size of eQVzz/h, for the isotope's tabulated quadrupole moment Q (Stone, IAEA, INDC(NDS)-0833, 2021).", "Spin–orbit coupling is left out, which can move the gradients at and beside Tl and Np. In our tests it moved some heavy elements' by next to nothing, and Bi's in Bi₂Se₃ by over half.", "We haven't compared a gradient at Tl with measurement, so the known error doesn't cover it.", "The gradients are those of the magnetic state, whose order, uneven filling of the orbitals or slight distortion can give a site a gradient or an asymmetry that the structure's symmetry forbids. Where it makes a site's atoms differ, the largest is given. An NQR line leaves out the hyperfine field of that order, which would split it.", "The remaining notes are on the crystal's structure and ground state.", "The ground state's moments on neptunium are the spins alone, without the orbital moments that spin–orbit coupling brings. The real moments on neptunium, and their order, may be quite different, or they may vanish.", "With spin–orbit coupling a gap in r²SCAN+U is usually too narrow, so it needn't be nearer the real one than the gap without.", "r²SCAN+U can choose the wrong magnetic order, or give one to a crystal that really has none."], "caution": "The crystal's structure or ground state is in some doubt; see the notes after the results.", "structure": {"cell": {"a": 6.844, "c": 5.591}, "sites": [["Cs", "1a", 0, 0, 0], ["Tl", "1d", "1/3", "2/3", 0.5], ["Np", "1f", "2/3", "1/3", 0.5], ["F", "6l", 0.403, 0.0634, 0.7118]], "relaxed_in": "r²SCAN+U (U = 1 eV on Np)", "starting_structure": "a calculated one from the Alexandria database"}, "values": {"sites": {"Cs": {"Vzz_1e21_V_per_m2": 3.45, "asymmetry": 0.0, "Vzz_axis": "along c", "isotope": "133Cs", "quadrupole_coupling_size_MHz": 0.286, "highest_NQR_line_MHz": 0.061}, "Tl": {"Vzz_1e21_V_per_m2": 7.51, "asymmetry": 0.0}, "Np": {"Vzz_1e21_V_per_m2": null}, "F": {"Vzz_1e21_V_per_m2": 2.78, "asymmetry": 0.47}}}, "ground_state": {"method": "r²SCAN+U", "program": "dft", "energy_above_hull_meV_per_atom": 52, "magnetic_order": "ferromagnetic", "kind_of_order_is_decided_in_this_method": false}, "notes_on_the_results": {"notes": ["In 10²¹ V/m², Vzz comes out as +22.0 (asymmetry 0.00) at Np. That isn't given as a value, since the f shell may be partly filled, and this calculation can't be relied on for which of its orbitals are filled.", "The remaining notes are on the crystal's structure and ground state.", "The magnetic order is undecided, since the lowest states are too close to rank with confidence.", "The electrons with a U may settle in several states, and this is the lowest that a search found in this cell."]}, "run_times": {"this_property": ["r²SCAN+U single point with electric field gradients (9 atoms, 252 k-points, spin-polarised): 2.2 min on 4 vCPUs (Intel Xeon)."]}}